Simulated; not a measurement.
{"formula": "PmTiSbO6", "space_group": "P-31c", "property": "band gap", "method": {"name": "HSE06, without phonons or spin–orbit coupling, but for the values that name the coupling", "program": "our DFT code"}, "notes": ["HSE06's band edges were sought on its k-mesh, at points where the ground state's bands lie at or near their edges, and where its own levels pointed to a narrower gap. So a place that symmetry doesn't fix is usually taken from those bands, and is only rough.", "Real 4f levels can lie within the gap, and absorb light below it.", "Coordinates of k are in the reciprocal axes of the conventional cell.", "The remaining notes are on the crystal's structure and ground state.", "Pm is calculated as trivalent, with its 4f electrons held in the core, so their moment and levels are left out. Its PAW file is pslibrary's, regenerated with an added f projector that was set by agreement with VASP.", "The ground state's values with spin–orbit coupling are our DFT code's without it, plus the changes that VASP finds in r²SCAN, since our DFT code can't add it with our PAW files that hold 4f electrons in the core."], "caution": "Some of these results are doubtful; see the notes after them.", "values": {"band_gap_eV": 4.8, "gap_type": "indirect", "valence_top_at": "near k = (0.38, 0, 0)", "conduction_bottom_at": "Γ", "least_direct_gap_eV": 4.86, "least_direct_gap_at": "Γ", "band_gap_with_spin_orbit_eV": 4.8, "least_direct_gap_with_spin_orbit_eV": 4.85}, "structure": {"cell": {"a": 5.202, "c": 10.065}, "sites": [["Pm", "2b", 0, 0, 0], ["Ti", "2c", "1/3", "2/3", 0.25], ["Sb", "2d", "2/3", "1/3", 0.25], ["O", "12i", 0.002, 0.3698, 0.1421]], "relaxed_in": "r²SCAN", "starting_structure": "a calculated one from the Alexandria database"}, "ground_state": {"method": "r²SCAN", "program": "our DFT code", "energy_above_hull_meV_per_atom": 9, "band_gap_eV": 3.54, "band_gap_with_spin_orbit_eV": 3.54, "magnetic_order_without_4f_moments": "none"}, "notes_on_the_results": {"notes": ["Spin–orbit coupling doesn't change the gap in VASP's r²SCAN on this structure, and so is taken not to change HSE06's. That is only an estimate. The least direct gap with it is estimated in the same way. The coupling can't be added in our DFT code, since our PAW files with 4f electrons in the core are only scalar-relativistic."], "on_the_method": {"known_error": "In our tests on 35 oxides of early transition metals to which it gave over 4 eV, HSE06's gap was always wider than the measured one, mostly an edge of absorption, by 1.0 eV on average."}}, "run_times": {"this_property": ["Our DFT code, HSE06 single point with band energies (18 atoms, 32 k-points, bands at 1 k-point): 26 s on 16 vCPUs (Intel Xeon)."]}}